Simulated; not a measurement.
{"material": "amorphous Si₉₂Zr₈ oxynitride with 84% N", "nominal_atomic_percent": {"N": 49.12, "O": 9.36, "Si": 38.2, "Zr": 3.32}, "how_its_cells_were_made": "The learned potential PET-MAD-S 1.6 cooled 6 melts of about 100 atoms (starting temperature 3500 to 4300 K) at 78 to 94 K/ps, with its pressure corrected to DFT's, to 45% of their starting temperature, and then to 300 K in a few ps. VASP, in r²SCAN+rVV10 without spin, then relaxed each glass's atoms and volume at 0 K. Springs kept the hot anions from pairing. So fast a quench leaves more disorder than a real glass has, and the composition may really crystallise or unmix.", "cell": "Number 4 of 6. One cell's values scatter about the glass's.", "atoms_in_the_cell": {"N": 48, "O": 10, "Si": 38, "Zr": 3}, "structure": {"method": "A learned potential's quench, last relaxed in r²SCAN+rVV10 by our DFT code.", "cubic_cell_side_angstrom": 10.549, "positions_angstrom": {"N": [[2.55, 8.21, 1.35], [8.03, 7.71, 9.95], [0.34, 10.2, 2.08], [10.2, 7.58, 8.38], [0.67, 10.16, 5.18], [3.96, 5.85, 0.29], [8.75, 10.53, 7.32], [1.66, 9.51, 7.73], [7.89, 4.97, 3.26], [2.73, 9.84, 3.52], [1.94, 10.48, 10.46], [5.62, 10.34, 3.77], [7.03, 2.31, 3.37], [3.54, 0.25, 5.89], [6.57, 6.45, 1.38], [0.15, 8.12, 0.34], [5.84, 3.74, 1.24], [9.92, 6.83, 2.72], [2.19, 1.74, 8.89], [8.37, 3.18, 1.05], [3.84, 5.51, 5.58], [1.44, 6.85, 6.69], [2.68, 6.85, 3.85], [9.58, 1.65, 3.17], [8.65, 3.18, 5.58], [7.57, 6.3, 6.37], [8.94, 8.43, 5.64], [5.69, 2.47, 9.47], [3.27, 2.39, 0.96], [9.29, 4.78, 7.37], [0.41, 2.36, 0.79], [6.21, 3.95, 6.89], [10.03, 5.39, 0.09], [10.33, 5.16, 4.98], [1.68, 1.8, 3.33], [8.24, 0.38, 4.97], [6.28, 9.22, 6.43], [5.14, 5.46, 3.07], [6.79, 7.66, 4.05], [4.19, 10.2, 8.46], [2.57, 7.24, 9.27], [6.0, 1.12, 6.91], [8.41, 1.72, 9.7], [10.52, 4.18, 2.48], [1.04, 3.13, 6.67], [5.17, 8.33, 10.39], [4.29, 1.81, 3.55], [3.91, 3.14, 7.26]], "O": [[4.45, 5.67, 8.13], [7.4, 4.48, 9.5], [2.9, 4.15, 3.13], [3.22, 8.4, 5.86], [6.87, 10.15, 9.28], [2.24, 4.39, 8.93], [4.7, 8.22, 2.63], [7.03, 9.08, 1.7], [5.69, 1.14, 1.28], [9.41, 10.05, 9.91]], "Si": [[1.16, 0.1, 3.51], [2.45, 0.03, 8.81], [1.25, 9.28, 0.95], [7.28, 0.14, 6.38], [9.67, 5.33, 3.44], [7.28, 3.63, 2.33], [3.67, 5.4, 3.86], [7.76, 4.55, 6.43], [5.78, 1.28, 2.94], [10.29, 6.72, 1.16], [2.24, 3.1, 7.79], [9.53, 10.01, 5.75], [4.96, 2.41, 0.48], [3.55, 7.55, 0.13], [6.71, 6.21, 3.13], [3.11, 8.24, 2.95], [5.47, 2.57, 7.7], [10.22, 3.86, 6.16], [5.23, 5.37, 1.32], [6.79, 7.88, 0.55], [2.72, 6.86, 5.6], [9.98, 3.9, 0.88], [1.38, 7.78, 8.11], [1.93, 1.71, 0.04], [2.17, 9.7, 6.08], [0.33, 2.58, 2.76], [8.35, 0.3, 8.89], [8.4, 1.96, 4.38], [4.61, 4.67, 6.84], [7.35, 2.98, 10.09], [3.25, 5.62, 9.23], [4.9, 10.32, 6.84], [5.4, 9.62, 9.41], [3.07, 2.6, 2.74], [7.28, 7.86, 5.7], [3.98, 0.26, 4.23], [9.54, 8.41, 9.69], [6.1, 8.88, 3.08]], "Zr": [[9.33, 0.96, 1.11], [8.69, 5.83, 9.03], [9.9, 6.71, 6.26]]}}, "density": {"method": "The volume that VASP's r²SCAN+rVV10 gave after the learned potential's quench.", "known_error": "It was 4% from the measured density (root mean square) in 45 oxide glasses and dense films.", "g_per_cm3": 3.07}, "thermal_conductivity": {"method": "Calculated by the harmonic theory of Allen and Feldman, in r²SCAN+rVV10 without spin, by our plane-wave PAW DFT code. That relaxed the cell's atoms again at its volume, to 0.003 eV/Å, and found its force constants by perturbation theory, at 500 eV and Γ. They were interpolated to 4×4×4 wavevectors, with the long-ranged forces of the Born charges. A mode's diffusivity sums its couplings to the others by the heat flux, and we gave that sum's delta function a Gaussian's standard deviation of 1.8 meV, which is four spacings of the lower half of the modes. The modes have Bose–Einstein statistics, and the structure is frozen at every temperature. Anharmonicity, the long free paths of sound waves, any electrons' heat and a film's interfaces are left out.", "known_error": "It usually reads low, and it failed its check on films. For about 55 bulk oxide glasses at room temperature, it gave a median 0.8 of the measured value, and 0.65 to 1.1 for eight in ten. About a quarter of those were measured as diffusivities, which we multiplied by our own heat capacities. For 19 oxide and nitride films the median was 0.8 too, but that range was 0.5 to 1.6, and it predicted the changes between one laboratory's films no better than assuming none. In–Zn and In–Ga–Zn oxides read 0.45 to 0.75, and no oxide of Hf or Zr could be checked. Other temperatures are nearly unchecked, and the cold values can be much lower still, as Si₃N₄'s was at 100 K.", "cautions": ["Some of these results are doubtful; see the notes after them."], "at_300_k_w_per_m_k": 1.17, "along_x_y_and_z_at_300_k_w_per_m_k": [1.17, 1.18, 1.16], "by_temperature_w_per_m_k": {"100 K": 0.424, "150 K": 0.687, "200 K": 0.895, "250 K": 1.05, "300 K": 1.17, "400 K": 1.34, "500 K": 1.44, "600 K": 1.5}, "notes_on_the_results": {"cautions": ["In this cell, halving or doubling the Gaussian changes the value at 100 K by 10%."]}}, "dielectric_response": {"method": "Perturbation theory in r²SCAN+rVV10 by our DFT code, on a shifted 2×2×2 mesh, with the ions' part from the harmonic modes at Γ. One soft mode can dominate that part in a cell.", "known_error": "These weren't themselves checked against measurements. In 356 oxide cells both constants were a median 2% above those of a method in VASP, whose static constant erred by about 25% against measured oxides. That one was 1.6 to 1.8 times too high for five of nine films with much La or Zr, and only 0.4 to 0.6 of the four highest measured constants, those of Nb₂O₅, SrTa₂O₆, LaLuO₃ and a bismuth borate.", "electronic_dielectric_constant": 3.97, "static_dielectric_constant": 8.56, "mean_born_charges_e": {"N": -2.43, "O": -2.05, "Si": 3.27, "Zr": 4.25}}, "run_times": ["r²SCAN+rVV10 relaxation, perturbation theory with a field and Allen–Feldman sums in our DFT code (99 atoms): 349 s on 16 vCPUs (AMD EPYC)."]}